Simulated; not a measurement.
{"formula": "AlGeI", "space_group": "Cmcm", "property": "band gap", "method": {"name": "HSE06, without phonons or spin–orbit coupling, but for the values that name the coupling", "program": "dft", "known_error": "In our tests on 27 semiconductors to which it gave under 1 eV, HSE06 missed the measured gap by 0.2 eV on average."}, "notes": ["The change that spin–orbit coupling makes to the gap is from HSE06 made self-consistent with it.", "Coordinates of k are in the reciprocal axes of the conventional cell."], "values": {"band_gap_eV": 0.99, "gap_type": "direct", "valence_top_at": "zone-boundary point k = (0, 1, 0)", "conduction_bottom_at": "zone-boundary point k = (0, 1, 0)", "least_direct_gap_eV": 0.99, "band_gap_with_spin_orbit_eV": 0.97, "least_direct_gap_with_spin_orbit_eV": 0.97}, "structure": {"cell": {"a": 4.281, "b": 21.168, "c": 4}, "sites": [["Al", "4c", 0, 0.0912, 0.25], ["Ge", "4c", 0, 0.5347, 0.25], ["I", "4c", 0, 0.8222, 0.25]], "relaxed_in": "r²SCAN+rVV10", "starting_structure": "a calculated one from the Alexandria database"}, "ground_state": {"method": "r²SCAN+rVV10", "program": "dft", "energy_above_hull_meV_per_atom": 24, "band_gap_eV": 0.64, "band_gap_with_spin_orbit_eV": 0.63, "magnetic_order": "none"}, "notes_on_the_results": {"notes": ["The remaining notes are on the crystal's structure and ground state.", "The crystal's relaxation began in space group P-1 with 6 atoms in the primitive cell, and ended within 0.03 Å of the higher symmetry of space group Cmcm."]}, "run_times": {"this_property": ["HSE06 single point with band energies, 2 runs (6 atoms): 9 s (24 k-points, bands at 1 k-point) and 21 s (96 k-points, bands at 7 k-points) on 16 vCPUs (Intel Xeon).", "HSE06+SOC single point with band energies (6 atoms, 24 k-points, bands at 1 k-point): 22 s on 16 vCPUs (AMD EPYC).", "Together these used 14 vCPU-minutes."]}}